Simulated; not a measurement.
{"material": "Ta₅Sb₄ on Si(111)", "family": "metallic compounds on silicon and germanium", "design": {"semiconductor": "Si", "face": "(111)", "contact": "Ta5Sb4"}, "name": "Ta₅Sb₄ on Si(111)", "semiconductor": "Si", "semiconductor_face": "(111)", "contact": "Ta5Sb4", "contact_structure": "relaxed from COD 2008329", "contact_space_group": "I4/m", "spin": "none, so any magnetic order is left out", "terminating_element": null, "segregated_element": null, "method": "Periodic cells of alternating semiconductor and contact, each with two interfaces and its own orientation of the contact, which takes the strain. The learned potential PET-MAD chose each cell's endings and arrangement. Our DFT code then relaxed all but the semiconductor's middle in r²SCAN (PAW, 480 eV). A barrier joins r²SCAN's Fermi level to the bulk's HSE06 band edges through the electrostatic potential in that middle, with spin–orbit coupling in the valence edge. It and the interface energy are means of the cell's two interfaces. The interface energy is against the bulk semiconductor and the strained contact, whose strain energy is the learned potential's, at the chemical potentials given, which are in the middle of any range that is left free, and against the pure element for any added atoms. That with no reservoir has each cell at the potentials that favour it least, of those that the two crystals allow. A relaxation has settled once its forces are under 0.12 eV/Å and the next step promises under 0.03 eV, or once they are under 0.35 eV/Å and two steps have gained under 0.03 eV.", "check_against_measurements": {"summary": "This method failed its comparison with measurements on such contacts. Against published barriers of 12 compound contacts on Si and Ge, half of them sputtered nitrides and most with one reading, it was 0.30 eV off (root mean square). The difference between two contacts was 0.36 eV off, which is worse than the 0.26 eV of predicting none, and had the right sign in only 7 of 18 pairs that differ by 0.2 eV or more. Three of the nitrides, including the worst miss, had an amorphous layer at the interface, which the calculation lacks, but it fails without them too. SiGe and interface energies are unchecked. So these values are this method's, and aren't known to be a real contact's.", "properties": {}}, "notes": ["every interface is clean and at 0 K; the search lets the outer 3 to 4 Å of each crystal mix, which for a reactive metal can take up most or all of the contact, as that may be only 11 Å thick", "the search is short and can miss the lowest arrangement, and the barriers have no image lowering or band bending", "the k-mesh is shifted to leave out the zone's centre, so states at a band's very edge aren't sampled; a negative barrier means that the Fermi level lies in the band, and its size is rough", "VASP supplied the band edges' small steps from the k-mesh to the true extrema, and the spin–orbit shift"], "caution": "Some of these results are doubtful; see the notes after them.", "electron_barrier_eV": 0.47, "hole_barrier_eV": 0.65, "hse06_band_gap_eV": 1.12, "interface_energy_J_per_m2": 0.86, "interface_energy_with_no_reservoir_J_per_m2": 0.98, "values_are": "means over the cells", "cells_without_a_result": 0, "barrier_standard_error_eV": 0.09, "barrier_standard_error_is": "from the difference between a cell's two interfaces", "chemical_potentials_against_the_elements_eV": {"Si": 0.0, "Ta": -0.19, "Sb": -0.23}, "cells": [{"contact_face": "(110)", "contact_strains_percent": [2.8, -4.2], "area_angstrom2": 102.5, "formula": "Sb40Si125Ta57", "electron_barrier_eV": 0.53, "hole_barrier_eV": 0.59, "interface_energy_J_per_m2": 0.85, "rough_electron_barriers_at_the_semiconductors_upper_and_lower_faces_from_the_field_in_its_middle_eV": [0.45, 0.61], "k_mesh": [4, 2, 1], "largest_force_eV_per_angstrom": 0.101, "relaxation_settled": true, "thickest_mixed_layer_angstrom": 0.5, "contact_atoms": 97, "contact_atoms_over_3.6_angstrom_from_the_semiconductors": 72, "structure_from_the_learned_potential": {"lattice_angstrom": [[-7.693, 0.0, 0.0], [3.846, -13.324, 0.0], [-1.433, -0.222, 43.559]], "species": ["Ta", "Ta", "Ta", "Ta", "Ta", "Ta", "Ta", "Ta", "Ta", "Ta", "Ta", "Ta", "Sb", "Sb", "Sb", "Sb", "Ta", "Ta", "Ta", "Ta", "Sb", "Sb", "Sb", "Sb", "Si", "Si", "Si", "Si", "Si", "Si", "Si", "Si", "Si", "Si", "Si", "Si", "Si", "Si", "Si", "Si", "Si", "Si", "Si", "Si", "Si", "Si", "Si", "Si", "Si", "Si", "Si", "Si", "Si", "Si", "Si", "Si", "Si", "Si", "Si", "Si", "Si", "Si", "Si", "Si", "Si", "Si", "Si", "Si", "Si", "Si", "Si", "Si", "Si", "Si", "Si", "Si", "Si", "Si", "Si", "Si", "Si", "Si", "Si", "Si", "Si", "Si", "Si", "Si", "Si", "Si", "Si", "Si", "Si", "Si", "Si", "Si", "Si", "Si", "Si", "Si", "Si", "Si", "Si", "Si", "Si", "Si", "Si", "Si", "Si", "Si", "Si", "Si", "Si", "Si", "Si", "Si", "Si", "Si", "Si", "Si", "Si", "Si", "Si", "Si", "Si", "Si", "Si", "Si", "Si", "Si", "Si", "Si", "Si", "Si", "Si", "Si", "Si", "Si", "Si", "Si", "Si", "Si", "Ta", "Si", "Si", "Si", "Si", "Si", "Si", "Si", "Ta", "Ta", "Ta", "Ta", "Ta", "Ta", "Ta", "Ta", "Ta", "Ta", "Ta", "Ta", "Sb", "Sb", "Sb", "Sb", "Ta", "Ta", "Ta", "Ta", "Sb", "Sb", "Sb", "Sb", "Sb", "Sb", "Sb", "Sb", "Ta", "Ta", "Ta", "Ta", "Sb", "Sb", "Sb", "Sb", "Ta", "Ta", "Ta", "Ta", "Ta", "Ta", "Ta", "Ta", "Ta", "Ta", "Ta", "Ta", "Sb", "Sb", "Sb", "Sb", "Ta", "Ta", "Ta", "Ta", "Sb", "Sb", "Sb", "Sb", "Sb", "Sb", "Sb", "Sb", "Ta", "Ta", "Ta", "Ta", "Sb", "Sb", "Sb", "Sb"], "cartesian_positions_angstrom": [[-0.539, -1.155, -16.742], [2.333, -11.149, -16.743], [0.378, -4.458, -16.69], [1.356, -7.789, -16.692], [-2.597, -12.226, -16.358], [-3.587, -8.864, -16.325], [-5.477, -2.252, -16.265], [-4.553, -5.517, -16.227], [-1.756, -6.649, -15.848], [-2.696, -3.296, -15.808], [-0.826, -9.968, -15.803], [0.14, -13.306, -15.78], [2.634, -12.9, -14.49], [1.623, -9.594, -14.488], [0.644, -6.164, -14.446], [-0.28, -2.831, -14.439], [-3.491, -10.698, -14.181], [-6.26, -0.668, -14.128], [-4.576, -7.341, -14.075], [-5.488, -3.932, -13.779], [-2.855, -5.149, -13.76], [-1.969, -8.43, -13.703], [-3.624, -1.791, -13.648], [-0.884, -11.734, -13.625], [2.048, -7.76, -11.599], [0.144, -4.424, -11.581], [-3.829, -11.035, -11.555], [-5.883, -1.026, -11.491], [-3.91, -4.401, -11.373], [-2.081, -1.119, -11.378], [0.002, -11.112, -11.225], [-1.794, -7.772, -11.191], [-1.866, -3.353, -10.711], [3.735, -13.252, -10.704], [0.184, -6.614, -10.669], [1.985, -9.938, -10.658], [-3.814, -6.65, -10.603], [-5.81, -3.215, -10.603], [-3.96, -0.022, -10.506], [-1.955, -10.018, -10.498], [-0.046, 0.008, -8.313], [-1.888, -3.349, -8.314], [0.048, -6.652, -8.291], [1.923, -9.982, -8.286], [-3.817, -6.66, -8.24], [-5.756, -3.316, -8.237], [-3.873, -0.008, -8.18], [-1.922, -9.998, -8.172], [-0.002, -2.204, -7.479], [-1.885, -5.554, -7.476], [-5.741, -5.541, -7.464], [-3.813, -2.242, -7.464], [1.909, -12.199, -7.464], [0.018, -8.869, -7.463], [-3.855, -8.879, -7.451], [-1.967, -12.231, -7.449], [0.0, -2.221, -5.104], [1.923, -12.214, -5.104], [0.0, -8.883, -5.104], [-3.846, -2.221, -5.104], [-1.923, -12.214, -5.104], [-3.846, -8.883, -5.104], [-5.77, -5.552, -5.104], [-1.923, -5.552, -5.104], [-5.77, -1.11, -4.318], [-3.846, -11.104, -4.318], [1.923, -7.773, -4.318], [-1.923, -1.11, -4.318], [0.0, -11.104, -4.318], [-1.923, -7.773, -4.318], [-3.846, -4.442, -4.318], [0.0, -4.442, -4.318], [-5.77, -1.11, -1.963], [-3.846, -11.104, -1.963], [1.923, -7.773, -1.963], [-1.923, -1.11, -1.963], [0.0, -11.104, -1.963], [-1.923, -7.773, -1.963], [-3.846, -4.442, -1.963], [0.0, -4.442, -1.963], [-3.846, 0.0, -1.178], [-1.923, -9.993, -1.178], [-3.846, -6.662, -1.178], [0.0, 0.0, -1.178], [1.923, -9.993, -1.178], [0.0, -6.662, -1.178], [-1.923, -3.331, -1.178], [-5.77, -3.331, -1.178], [-3.846, 0.0, 1.178], [-1.923, -9.993, 1.178], [-3.846, -6.662, 1.178], [0.0, 0.0, 1.178], [1.923, -9.993, 1.178], [0.0, -6.662, 1.178], [-1.923, -3.331, 1.178], [-5.77, -3.331, 1.178], [1.923, -12.214, 1.963], [0.0, -8.883, 1.963], [-1.923, -5.552, 1.963], [-1.923, -12.214, 1.963], [-3.846, -8.883, 1.963], [-5.77, -5.552, 1.963], [0.0, -2.221, 1.963], [-3.846, -2.221, 1.963], [1.923, -12.214, 4.318], [0.0, -8.883, 4.318], [-1.923, -5.552, 4.318], [-1.923, -12.214, 4.318], [-3.846, -8.883, 4.318], [-5.77, -5.552, 4.318], [0.0, -2.221, 4.318], [-3.846, -2.221, 4.318], [-3.846, -11.104, 5.104], [1.923, -7.773, 5.104], [0.0, -4.442, 5.104], [0.0, -11.104, 5.104], [-1.923, -7.773, 5.104], [-3.846, -4.442, 5.104], [-5.77, -1.11, 5.104], [-1.923, -1.11, 5.104], [1.954, -7.719, 7.396], [-0.036, -4.418, 7.396], [0.01, -11.109, 7.417], [-1.965, -1.097, 7.431], [-5.812, -1.15, 7.5], [-1.919, -7.76, 7.523], [-3.892, -4.46, 7.545], [0.05, -6.6, 8.135], [-1.921, -3.299, 8.216], [-3.886, -0.002, 8.208], [1.871, -9.906, 8.209], [-1.852, -9.991, 8.281], [-5.847, -3.392, 8.32], [-0.046, -0.064, 8.306], [-3.863, -6.672, 8.405], [-3.848, -11.107, 7.592], [-1.139, -2.852, 10.396], [0.482, -6.392, 10.412], [1.292, -9.428, 10.45], [-3.717, 0.077, 10.546], [-1.018, -10.116, 10.518], [-1.929, -6.524, 10.586], [-3.397, -4.376, 10.658], [-0.232, -0.622, 10.611], [-6.234, -3.877, 10.659], [-4.635, -6.944, 10.718], [-4.294, -10.763, 10.87], [-2.878, -8.656, 11.074], [-2.031, -12.162, 11.101], [-4.676, -2.039, 11.195], [-0.925, -4.708, 12.104], [0.841, -11.356, 12.162], [-0.296, -8.079, 12.121], [-2.202, -1.386, 12.191], [-5.909, -5.699, 12.605], [0.73, -2.36, 12.62], [-5.048, -9.024, 12.683], [3.581, -12.46, 12.747], [-3.182, -6.775, 12.969], [-2.211, -10.253, 12.992], [-5.056, -0.245, 13.08], [-4.079, -3.545, 13.165], [0.184, -9.77, 14.423], [-0.756, -6.415, 14.395], [-1.668, -3.112, 14.439], [1.172, -13.079, 14.465], [1.748, -7.555, 14.926], [0.845, -4.234, 14.942], [2.728, -10.858, 14.982], [-0.147, -0.896, 14.979], [-3.268, -8.639, 15.129], [-2.31, -11.997, 15.186], [-4.224, -5.368, 15.216], [-5.209, -2.006, 15.227], [1.461, -11.211, 17.428], [-1.431, -1.225, 17.423], [-0.455, -4.557, 17.402], [0.5, -7.888, 17.406], [-3.583, -12.316, 17.658], [-6.475, -2.326, 17.68], [-5.508, -5.662, 17.665], [-4.538, -8.983, 17.628], [-4.898, -0.127, 18.201], [-3.94, -3.463, 18.207], [-2.975, -6.791, 18.203], [-2.016, -10.112, 18.194], [1.39, -13.017, 19.514], [-1.489, -3.034, 19.511], [-0.528, -6.356, 19.507], [0.426, -9.679, 19.512], [-7.408, -0.78, 19.967], [-6.447, -4.116, 19.974], [-5.485, -7.442, 19.964], [-4.523, -10.765, 19.958], [-1.782, -11.856, 20.414], [-4.668, -1.872, 20.423], [-3.706, -5.202, 20.428], [-2.744, -8.529, 20.423], [0.661, -11.426, 21.73], [-2.221, -1.442, 21.73], [-1.259, -4.773, 21.74], [-0.301, -8.094, 21.738], [3.201, -12.56, 22.25], [0.317, -2.566, 22.263], [1.275, -5.898, 22.278], [2.237, -9.228, 22.261], [-5.69, -0.336, 22.516], [-4.738, -3.671, 22.533], [-3.776, -7.004, 22.527], [-2.808, -10.334, 22.514], [1.924, -12.896, 24.706], [-0.948, -2.906, 24.726], [0.004, -6.214, 24.755], [0.956, -9.544, 24.732], [-6.959, -0.672, 24.966], [-5.997, -3.998, 25.015], [-5.048, -7.315, 24.992], [-4.087, -10.656, 24.959], [-4.435, -1.789, 25.537], [-3.469, -5.12, 25.516], [-2.507, -8.463, 25.507], [-1.553, -11.794, 25.53]]}, "structure_relaxed_in_r2scan": {"lattice_angstrom": [[-7.693, 0.0, 0.0], [3.846, -13.324, 0.0], [-1.375, -0.222, 43.575]], "species": ["Ta", "Ta", "Ta", "Ta", "Ta", "Ta", "Ta", "Ta", "Ta", "Ta", "Ta", "Ta", "Sb", "Sb", "Sb", "Sb", "Ta", "Ta", "Ta", "Ta", "Sb", "Sb", "Sb", "Sb", "Si", "Si", "Si", "Si", "Si", "Si", "Si", "Si", "Si", "Si", "Si", "Si", "Si", "Si", "Si", "Si", "Si", "Si", "Si", "Si", "Si", "Si", "Si", "Si", "Si", "Si", "Si", "Si", "Si", "Si", "Si", "Si", "Si", "Si", "Si", "Si", "Si", "Si", "Si", "Si", "Si", "Si", "Si", "Si", "Si", "Si", "Si", "Si", "Si", "Si", "Si", "Si", "Si", "Si", "Si", "Si", "Si", "Si", "Si", "Si", "Si", "Si", "Si", "Si", "Si", "Si", "Si", "Si", "Si", "Si", "Si", "Si", "Si", "Si", "Si", "Si", "Si", "Si", "Si", "Si", "Si", "Si", "Si", "Si", "Si", "Si", "Si", "Si", "Si", "Si", "Si", "Si", "Si", "Si", "Si", "Si", "Si", "Si", "Si", "Si", "Si", "Si", "Si", "Si", "Si", "Si", "Si", "Si", "Si", "Si", "Si", "Si", "Si", "Si", "Si", "Si", "Si", "Si", "Ta", "Si", "Si", "Si", "Si", "Si", "Si", "Si", "Ta", "Ta", "Ta", "Ta", "Ta", "Ta", "Ta", "Ta", "Ta", "Ta", "Ta", "Ta", "Sb", "Sb", "Sb", "Sb", "Ta", "Ta", "Ta", "Ta", "Sb", "Sb", "Sb", "Sb", "Sb", "Sb", "Sb", "Sb", "Ta", "Ta", "Ta", "Ta", "Sb", "Sb", "Sb", "Sb", "Ta", "Ta", "Ta", "Ta", "Ta", "Ta", "Ta", "Ta", "Ta", "Ta", "Ta", "Ta", "Sb", "Sb", "Sb", "Sb", "Ta", "Ta", "Ta", "Ta", "Sb", "Sb", "Sb", "Sb", "Sb", "Sb", "Sb", "Sb", "Ta", "Ta", "Ta", "Ta", "Sb", "Sb", "Sb", "Sb"], "cartesian_positions_angstrom": [[-0.57, -1.117, -16.716], [2.318, -11.127, -16.716], [0.362, -4.449, -16.648], [1.322, -7.761, -16.648], [-2.605, -12.201, -16.327], [-3.59, -8.84, -16.311], [-5.49, -2.231, -16.251], [-4.561, -5.506, -16.234], [-1.719, -6.614, -15.86], [-2.697, -3.274, -15.844], [-0.81, -9.936, -15.815], [0.154, -13.285, -15.794], [2.585, -12.868, -14.446], [1.584, -9.58, -14.458], [0.631, -6.148, -14.4], [-0.342, -2.811, -14.431], [-3.521, -10.661, -14.175], [-6.322, -0.655, -14.118], [-4.588, -7.345, -14.072], [-5.578, -3.868, -13.731], [-2.936, -5.118, -13.761], [-1.958, -8.397, -13.704], [-3.666, -1.789, -13.687], [-0.916, -11.729, -13.643], [2.04, -7.782, -11.596], [0.122, -4.454, -11.599], [-3.834, -11.043, -11.551], [-5.863, -1.034, -11.501], [-3.851, -4.44, -11.323], [-2.046, -1.13, -11.399], [-0.004, -11.135, -11.23], [-1.796, -7.794, -11.165], [-1.834, -3.354, -10.693], [3.751, -13.25, -10.686], [0.186, -6.632, -10.666], [1.979, -9.959, -10.658], [-3.823, -6.688, -10.574], [-5.814, -3.241, -10.639], [-3.939, -0.041, -10.52], [-1.955, -10.039, -10.49], [-0.041, 0.0, -8.299], [-1.885, -3.356, -8.304], [0.044, -6.662, -8.289], [1.915, -9.992, -8.287], [-3.814, -6.671, -8.221], [-5.744, -3.334, -8.254], [-3.864, -0.02, -8.188], [-1.917, -10.005, -8.167], [0.007, -2.215, -7.486], [-1.881, -5.56, -7.471], [-5.746, -5.554, -7.464], [-3.81, -2.249, -7.467], [1.911, -12.204, -7.465], [0.019, -8.874, -7.46], [-3.858, -8.893, -7.45], [-1.958, -12.239, -7.451], [0.0, -2.221, -5.104], [1.923, -12.214, -5.104], [0.0, -8.883, -5.104], [-3.846, -2.221, -5.104], [-1.923, -12.214, -5.104], [-3.846, -8.883, -5.104], [-5.77, -5.552, -5.104], [-1.923, -5.552, -5.104], [-5.77, -1.11, -4.318], [-3.846, -11.104, -4.318], [1.923, -7.773, -4.318], [-1.923, -1.11, -4.318], [0.0, -11.104, -4.318], [-1.923, -7.773, -4.318], [-3.846, -4.442, -4.318], [0.0, -4.442, -4.318], [-5.77, -1.11, -1.963], [-3.846, -11.104, -1.963], [1.923, -7.773, -1.963], [-1.923, -1.11, -1.963], [0.0, -11.104, -1.963], [-1.923, -7.773, -1.963], [-3.846, -4.442, -1.963], [0.0, -4.442, -1.963], [-3.846, 0.0, -1.178], [-1.923, -9.993, -1.178], [-3.846, -6.662, -1.178], [0.0, 0.0, -1.178], [1.923, -9.993, -1.178], [0.0, -6.662, -1.178], [-1.923, -3.331, -1.178], [-5.77, -3.331, -1.178], [-3.846, 0.0, 1.178], [-1.923, -9.993, 1.178], [-3.846, -6.662, 1.178], [0.0, 0.0, 1.178], [1.923, -9.993, 1.178], [0.0, -6.662, 1.178], [-1.923, -3.331, 1.178], [-5.77, -3.331, 1.178], [1.923, -12.214, 1.963], [0.0, -8.883, 1.963], [-1.923, -5.552, 1.963], [-1.923, -12.214, 1.963], [-3.846, -8.883, 1.963], [-5.77, -5.552, 1.963], [0.0, -2.221, 1.963], [-3.846, -2.221, 1.963], [1.923, -12.214, 4.318], [0.0, -8.883, 4.318], [-1.923, -5.552, 4.318], [-1.923, -12.214, 4.318], [-3.846, -8.883, 4.318], [-5.77, -5.552, 4.318], [0.0, -2.221, 4.318], [-3.846, -2.221, 4.318], [-3.846, -11.104, 5.104], [1.923, -7.773, 5.104], [0.0, -4.442, 5.104], [0.0, -11.104, 5.104], [-1.923, -7.773, 5.104], [-3.846, -4.442, 5.104], [-5.77, -1.11, 5.104], [-1.923, -1.11, 5.104], [1.991, -7.719, 7.395], [-0.05, -4.436, 7.382], [0.02, -11.09, 7.435], [-1.971, -1.096, 7.435], [-5.806, -1.155, 7.506], [-1.908, -7.759, 7.518], [-3.911, -4.488, 7.54], [0.065, -6.614, 8.147], [-1.942, -3.311, 8.211], [-3.891, 0.011, 8.245], [1.906, -9.901, 8.237], [-1.847, -9.981, 8.326], [-5.868, -3.407, 8.34], [-0.045, -0.056, 8.302], [-3.826, -6.675, 8.45], [-3.831, -11.092, 7.588], [-1.118, -2.882, 10.38], [0.437, -6.358, 10.437], [1.337, -9.303, 10.46], [-3.772, 0.11, 10.591], [-0.96, -10.122, 10.556], [-1.973, -6.537, 10.576], [-3.417, -4.373, 10.624], [-0.299, -0.653, 10.573], [-6.332, -3.886, 10.66], [-4.662, -7.004, 10.74], [-4.364, -10.741, 10.866], [-2.893, -8.692, 11.021], [-2.051, -12.127, 11.095], [-4.674, -2.076, 11.174], [-0.986, -4.708, 12.137], [0.872, -11.303, 12.177], [-0.295, -8.043, 12.176], [-2.19, -1.4, 12.2], [-5.913, -5.694, 12.592], [0.743, -2.36, 12.632], [-5.038, -9.017, 12.716], [3.598, -12.478, 12.706], [-3.179, -6.799, 12.958], [-2.197, -10.234, 12.973], [-5.05, -0.235, 13.047], [-4.098, -3.552, 13.165], [0.172, -9.769, 14.443], [-0.775, -6.408, 14.427], [-1.682, -3.104, 14.421], [1.174, -13.065, 14.432], [1.733, -7.549, 14.927], [0.85, -4.24, 14.938], [2.733, -10.861, 14.976], [-0.152, -0.895, 14.97], [-3.289, -8.642, 15.137], [-2.327, -11.998, 15.172], [-4.231, -5.377, 15.209], [-5.207, -1.998, 15.213], [1.484, -11.193, 17.438], [-1.408, -1.205, 17.432], [-0.429, -4.535, 17.423], [0.532, -7.871, 17.432], [-3.573, -12.298, 17.666], [-6.463, -2.306, 17.677], [-5.495, -5.641, 17.676], [-4.52, -8.972, 17.652], [-4.88, -0.113, 18.21], [-3.919, -3.449, 18.207], [-2.951, -6.775, 18.205], [-1.988, -10.107, 18.2], [1.416, -13.006, 19.54], [-1.474, -3.022, 19.538], [-0.513, -6.347, 19.542], [0.443, -9.674, 19.546], [-7.387, -0.772, 19.975], [-6.426, -4.104, 19.981], [-5.464, -7.433, 19.976], [-4.5, -10.759, 19.973], [-1.759, -11.842, 20.415], [-4.645, -1.86, 20.422], [-3.689, -5.191, 20.424], [-2.721, -8.517, 20.415], [0.677, -11.418, 21.757], [-2.204, -1.429, 21.752], [-1.249, -4.758, 21.758], [-0.289, -8.086, 21.762], [3.223, -12.554, 22.278], [0.333, -2.561, 22.289], [1.289, -5.895, 22.284], [2.252, -9.224, 22.277], [-5.68, -0.333, 22.523], [-4.732, -3.666, 22.541], [-3.77, -6.999, 22.534], [-2.8, -10.327, 22.524], [1.968, -12.87, 24.743], [-0.901, -2.881, 24.773], [0.061, -6.191, 24.794], [1.005, -9.512, 24.773], [-6.931, -0.645, 24.987], [-5.963, -3.966, 25.046], [-4.999, -7.295, 25.029], [-4.054, -10.631, 24.99], [-4.389, -1.76, 25.534], [-3.411, -5.095, 25.516], [-2.45, -8.446, 25.519], [-1.506, -11.777, 25.547]]}}, {"contact_face": "(110)", "contact_strains_percent": [4.0, -5.3], "area_angstrom2": 76.9, "formula": "Sb24Si94Ta40", "electron_barrier_eV": 0.45, "hole_barrier_eV": 0.67, "interface_energy_J_per_m2": 0.75, "rough_electron_barriers_at_the_semiconductors_upper_and_lower_faces_from_the_field_in_its_middle_eV": [0.63, 0.26], "depth_of_the_deepest_atom_whose_bonding_differs_from_the_bulks_angstrom": 4.0, "k_mesh": [4, 4, 1], "largest_force_eV_per_angstrom": 0.09, "relaxation_settled": true, "thickest_mixed_layer_angstrom": 1.3, "contact_atoms": 64, "contact_atoms_over_3.6_angstrom_from_the_semiconductors": 45, "structure_from_the_learned_potential": {"lattice_angstrom": [[-7.693, 0.0, 0.0], [1.923, -9.993, 0.0], [-2.203, 1.612, 40.088]], "species": ["Sb", "Sb", "Sb", "Ta", "Ta", "Ta", "Sb", "Sb", "Sb", "Ta", "Ta", "Ta", "Ta", "Ta", "Ta", "Ta", "Ta", "Ta", "Si", "Si", "Si", "Si", "Si", "Si", "Si", "Si", "Si", "Si", "Si", "Ta", "Si", "Si", "Si", "Si", "Si", "Si", "Si", "Si", "Si", "Si", "Si", "Si", "Si", "Si", "Si", "Si", "Si", "Si", "Si", "Si", "Si", "Si", "Si", "Si", "Si", "Si", "Si", "Si", "Si", "Si", "Si", "Si", "Si", "Si", "Si", "Si", "Si", "Si", "Si", "Si", "Si", "Si", "Si", "Si", "Si", "Si", "Si", "Si", "Si", "Si", "Si", "Si", "Si", "Si", "Si", "Si", "Si", "Si", "Si", "Si", "Si", "Si", "Si", "Si", "Si", "Si", "Si", "Si", "Si", "Si", "Si", "Si", "Si", "Si", "Si", "Si", "Si", "Si", "Si", "Si", "Si", "Si", "Si", "Ta", "Ta", "Ta", "Ta", "Ta", "Ta", "Ta", "Ta", "Ta", "Sb", "Sb", "Sb", "Ta", "Ta", "Ta", "Sb", "Sb", "Sb", "Sb", "Sb", "Sb", "Ta", "Ta", "Ta", "Sb", "Sb", "Sb", "Ta", "Ta", "Ta", "Ta", "Ta", "Ta", "Ta", "Ta", "Ta", "Sb", "Sb", "Sb", "Ta", "Ta", "Ta", "Sb", "Sb", "Sb"], "cartesian_positions_angstrom": [[-1.954, -8.79, -15.34], [-2.639, -5.438, -15.332], [-3.268, -2.093, -15.3], [-4.502, -7.612, -15.041], [-5.178, -4.236, -15.036], [-5.826, -0.905, -15.012], [0.075, -3.032, -14.562], [0.778, -6.389, -14.548], [1.375, -9.688, -14.455], [-1.601, -6.949, -13.298], [-2.333, -3.631, -13.19], [-2.959, -0.268, -13.166], [-4.402, -5.856, -12.794], [-5.047, -2.424, -12.784], [-3.764, -9.132, -12.654], [0.388, -4.748, -12.248], [-0.251, -1.489, -12.179], [1.171, -8.038, -12.119], [-2.185, -5.471, -11.324], [-1.568, -8.499, -11.291], [-2.793, -1.964, -11.256], [-4.035, -4.018, -10.978], [-4.708, -0.597, -10.714], [-4.298, -7.432, -10.699], [-6.375, -2.918, -10.576], [0.132, -9.958, -10.582], [-0.384, -6.656, -10.545], [-1.122, -3.435, -10.537], [-5.212, -9.757, -10.46], [-5.856, -5.538, -9.996], [-3.838, -6.734, -8.371], [-3.917, -0.069, -8.374], [-5.778, -3.29, -8.288], [-1.825, -3.366, -8.253], [-0.012, -6.694, -8.196], [-5.711, -9.972, -8.175], [-0.035, -8.946, -7.514], [-3.8, -2.254, -7.514], [-1.939, -5.572, -7.48], [-5.745, -5.581, -7.431], [0.027, -2.212, -7.426], [-3.814, -8.885, -7.419], [0.0, -2.221, -5.104], [0.0, -8.883, -5.104], [-3.846, -2.221, -5.104], [-3.846, -8.883, -5.104], [-5.77, -5.552, -5.104], [-1.923, -5.552, -5.104], [-5.77, -1.11, -4.318], [-5.77, -7.773, -4.318], [-1.923, -1.11, -4.318], [-1.923, -7.773, -4.318], [-3.846, -4.442, -4.318], [0.0, -4.442, -4.318], [-5.77, -1.11, -1.963], [-5.77, -7.773, -1.963], [-1.923, -1.11, -1.963], [-1.923, -7.773, -1.963], [-3.846, -4.442, -1.963], [0.0, -4.442, -1.963], [-3.846, 0.0, -1.178], [-3.846, -6.662, -1.178], [0.0, 0.0, -1.178], [0.0, -6.662, -1.178], [-1.923, -3.331, -1.178], [-5.77, -3.331, -1.178], [-3.846, 0.0, 1.178], [-3.846, -6.662, 1.178], [0.0, 0.0, 1.178], [0.0, -6.662, 1.178], [-1.923, -3.331, 1.178], [-5.77, -3.331, 1.178], [0.0, -8.883, 1.963], [-1.923, -5.552, 1.963], [-3.846, -8.883, 1.963], [-5.77, -5.552, 1.963], [0.0, -2.221, 1.963], [-3.846, -2.221, 1.963], [0.0, -8.883, 4.318], [-1.923, -5.552, 4.318], [-3.846, -8.883, 4.318], [-5.77, -5.552, 4.318], [0.0, -2.221, 4.318], [-3.846, -2.221, 4.318], [-5.77, -7.773, 5.104], [0.0, -4.442, 5.104], [-1.923, -7.773, 5.104], [-3.846, -4.442, 5.104], [-5.77, -1.11, 5.104], [-1.923, -1.11, 5.104], [-5.868, -7.741, 7.405], [-3.853, -4.469, 7.42], [-1.884, -1.127, 7.495], [-1.897, -7.715, 7.496], [-0.032, -4.402, 7.505], [-5.779, -1.096, 7.513], [-3.933, -6.708, 8.131], [-1.886, -9.978, 8.111], [-5.736, -3.368, 8.248], [1.924, -9.896, 8.298], [-1.998, -3.349, 8.345], [0.016, -6.559, 8.405], [-4.355, -7.046, 10.396], [-3.691, -0.056, 10.416], [-5.931, -1.175, 10.512], [-5.195, -3.749, 10.526], [-5.454, -9.25, 10.618], [-2.646, -3.543, 10.652], [-2.08, -6.414, 10.756], [0.4, -6.017, 10.786], [-0.077, -2.801, 10.915], [-0.544, -8.221, 11.253], [-1.832, -1.236, 11.266], [-3.163, -8.675, 12.11], [-4.299, -1.97, 12.219], [-3.832, -5.274, 12.196], [-5.985, -7.537, 12.57], [-7.267, -0.853, 12.741], [-6.596, -4.227, 12.714], [-1.606, -3.119, 13.09], [-1.001, -6.368, 13.109], [-0.407, -9.736, 13.263], [-3.391, -7.021, 14.431], [-4.711, -0.316, 14.508], [-4.008, -3.671, 14.531], [-5.806, -5.803, 14.961], [-5.221, -9.092, 14.983], [-6.45, -2.446, 14.992], [-0.633, -4.588, 15.237], [-1.312, -1.291, 15.271], [-0.06, -7.888, 15.273], [-5.196, -2.183, 17.466], [-3.922, -8.848, 17.456], [-4.557, -5.517, 17.45], [-0.047, -0.985, 17.73], [1.236, -7.644, 17.721], [0.597, -4.316, 17.723], [-0.566, -9.756, 18.24], [-1.206, -6.423, 18.243], [-1.848, -3.098, 18.24], [-4.904, -0.382, 19.551], [-3.623, -7.046, 19.548], [-4.263, -3.718, 19.551], [-5.643, -9.207, 20.022], [-6.285, -5.878, 20.016], [-6.925, -2.543, 20.02], [-1.897, -1.376, 20.486], [-0.614, -8.042, 20.484], [-1.254, -4.71, 20.487], [-4.31, -1.999, 21.795], [-3.028, -8.664, 21.788], [-3.668, -5.334, 21.792], [-6.752, -0.774, 22.327], [-5.471, -7.443, 22.318], [-6.113, -4.112, 22.306], [0.32, -9.574, 22.588], [-0.319, -6.247, 22.583], [-0.959, -2.912, 22.579]]}, "structure_relaxed_in_r2scan": {"lattice_angstrom": [[-7.693, 0.0, 0.0], [1.923, -9.993, 0.0], [-2.09, 1.701, 40.147]], "species": ["Sb", "Sb", "Sb", "Ta", "Ta", "Ta", "Sb", "Sb", "Sb", "Ta", "Ta", "Ta", "Ta", "Ta", "Ta", "Ta", "Ta", "Ta", "Si", "Si", "Si", "Si", "Si", "Si", "Si", "Si", "Si", "Si", "Si", "Ta", "Si", "Si", "Si", "Si", "Si", "Si", "Si", "Si", "Si", "Si", "Si", "Si", "Si", "Si", "Si", "Si", "Si", "Si", "Si", "Si", "Si", "Si", "Si", "Si", "Si", "Si", "Si", "Si", "Si", "Si", "Si", "Si", "Si", "Si", "Si", "Si", "Si", "Si", "Si", "Si", "Si", "Si", "Si", "Si", "Si", "Si", "Si", "Si", "Si", "Si", "Si", "Si", "Si", "Si", "Si", "Si", "Si", "Si", "Si", "Si", "Si", "Si", "Si", "Si", "Si", "Si", "Si", "Si", "Si", "Si", "Si", "Si", "Si", "Si", "Si", "Si", "Si", "Si", "Si", "Si", "Si", "Si", "Si", "Ta", "Ta", "Ta", "Ta", "Ta", "Ta", "Ta", "Ta", "Ta", "Sb", "Sb", "Sb", "Ta", "Ta", "Ta", "Sb", "Sb", "Sb", "Sb", "Sb", "Sb", "Ta", "Ta", "Ta", "Sb", "Sb", "Sb", "Ta", "Ta", "Ta", "Ta", "Ta", "Ta", "Ta", "Ta", "Ta", "Sb", "Sb", "Sb", "Ta", "Ta", "Ta", "Sb", "Sb", "Sb"], "cartesian_positions_angstrom": [[-2.143, -8.898, -15.303], [-2.793, -5.532, -15.319], [-3.454, -2.167, -15.274], [-4.663, -7.7, -15.024], [-5.327, -4.339, -15.035], [-6.008, -1.006, -15.02], [-0.091, -3.128, -14.548], [0.62, -6.482, -14.49], [1.208, -9.776, -14.418], [-1.781, -7.064, -13.259], [-2.487, -3.706, -13.157], [-3.149, -0.336, -13.024], [-4.542, -5.928, -12.788], [-5.227, -2.56, -12.834], [-3.922, -9.223, -12.686], [0.342, -4.82, -12.224], [-0.347, -1.567, -12.16], [1.056, -8.128, -12.094], [-2.29, -5.546, -11.315], [-1.866, -8.576, -11.106], [-2.927, -2.068, -11.175], [-4.13, -4.085, -10.981], [-5.017, -0.848, -10.807], [-4.405, -7.502, -10.72], [-6.471, -2.95, -10.554], [-0.027, -10.032, -10.557], [-0.495, -6.774, -10.542], [-1.177, -3.52, -10.537], [-5.363, -9.806, -10.439], [-5.95, -5.576, -10.021], [-3.897, -6.777, -8.36], [-3.792, -0.046, -8.566], [-5.758, -3.304, -8.279], [-1.844, -3.393, -8.255], [-0.046, -6.697, -8.178], [-5.707, -9.991, -8.128], [-0.028, -8.94, -7.471], [-3.784, -2.211, -7.546], [-1.995, -5.595, -7.48], [-5.752, -5.585, -7.422], [0.025, -2.249, -7.418], [-3.743, -8.946, -7.448], [0.0, -2.221, -5.104], [0.0, -8.883, -5.104], [-3.846, -2.221, -5.104], [-3.846, -8.883, -5.104], [-5.77, -5.552, -5.104], [-1.923, -5.552, -5.104], [-5.77, -1.11, -4.318], [-5.77, -7.773, -4.318], [-1.923, -1.11, -4.318], [-1.923, -7.773, -4.318], [-3.846, -4.442, -4.318], [0.0, -4.442, -4.318], [-5.77, -1.11, -1.963], [-5.77, -7.773, -1.963], [-1.923, -1.11, -1.963], [-1.923, -7.773, -1.963], [-3.846, -4.442, -1.963], [0.0, -4.442, -1.963], [-3.846, 0.0, -1.178], [-3.846, -6.662, -1.178], [0.0, 0.0, -1.178], [0.0, -6.662, -1.178], [-1.923, -3.331, -1.178], [-5.77, -3.331, -1.178], [-3.846, 0.0, 1.178], [-3.846, -6.662, 1.178], [0.0, 0.0, 1.178], [0.0, -6.662, 1.178], [-1.923, -3.331, 1.178], [-5.77, -3.331, 1.178], [0.0, -8.883, 1.963], [-1.923, -5.552, 1.963], [-3.846, -8.883, 1.963], [-5.77, -5.552, 1.963], [0.0, -2.221, 1.963], [-3.846, -2.221, 1.963], [0.0, -8.883, 4.318], [-1.923, -5.552, 4.318], [-3.846, -8.883, 4.318], [-5.77, -5.552, 4.318], [0.0, -2.221, 4.318], [-3.846, -2.221, 4.318], [-5.77, -7.773, 5.104], [0.0, -4.442, 5.104], [-1.923, -7.773, 5.104], [-3.846, -4.442, 5.104], [-5.77, -1.11, 5.104], [-1.923, -1.11, 5.104], [-5.855, -7.758, 7.415], [-3.868, -4.463, 7.416], [-1.893, -1.122, 7.502], [-1.895, -7.709, 7.506], [-0.036, -4.391, 7.497], [-5.782, -1.091, 7.492], [-3.927, -6.701, 8.16], [-1.892, -9.967, 8.148], [-5.748, -3.351, 8.257], [1.929, -9.918, 8.322], [-2.01, -3.346, 8.353], [0.026, -6.547, 8.412], [-4.378, -7.032, 10.43], [-3.731, -0.066, 10.472], [-5.987, -1.264, 10.516], [-5.202, -3.847, 10.522], [-5.437, -9.287, 10.643], [-2.664, -3.541, 10.663], [-2.069, -6.39, 10.782], [0.41, -5.96, 10.763], [-0.113, -2.815, 10.883], [-0.497, -8.23, 11.226], [-1.817, -1.197, 11.272], [-3.147, -8.637, 12.155], [-4.323, -1.992, 12.213], [-3.809, -5.253, 12.246], [-5.974, -7.53, 12.561], [-7.267, -0.839, 12.764], [-6.59, -4.212, 12.695], [-1.581, -3.098, 13.078], [-0.953, -6.377, 13.102], [-0.387, -9.706, 13.27], [-3.358, -6.996, 14.453], [-4.702, -0.318, 14.493], [-3.972, -3.643, 14.544], [-5.766, -5.768, 14.98], [-5.19, -9.064, 14.991], [-6.419, -2.448, 15.024], [-0.591, -4.577, 15.25], [-1.263, -1.268, 15.279], [-0.013, -7.858, 15.288], [-5.187, -2.17, 17.5], [-3.916, -8.837, 17.486], [-4.546, -5.506, 17.484], [-0.032, -0.981, 17.76], [1.254, -7.633, 17.762], [0.614, -4.31, 17.766], [-0.546, -9.748, 18.273], [-1.194, -6.411, 18.271], [-1.83, -3.09, 18.284], [-4.886, -0.361, 19.6], [-3.608, -7.034, 19.6], [-4.254, -3.708, 19.608], [-5.632, -9.201, 20.055], [-6.276, -5.872, 20.051], [-6.915, -2.535, 20.056], [-1.889, -1.377, 20.511], [-0.615, -8.039, 20.498], [-1.252, -4.71, 20.516], [-4.302, -1.985, 21.831], [-3.019, -8.654, 21.836], [-3.664, -5.329, 21.84], [-6.744, -0.77, 22.341], [-5.467, -7.435, 22.352], [-6.102, -4.097, 22.34], [0.336, -9.566, 22.611], [-0.301, -6.241, 22.619], [-0.948, -2.904, 22.617]]}}, {"contact_face": "(110)", "contact_strains_percent": [4.0, -5.3], "area_angstrom2": 76.9, "formula": "Sb30Si96Ta40", "electron_barrier_eV": 0.43, "hole_barrier_eV": 0.69, "interface_energy_J_per_m2": 0.99, "rough_electron_barriers_at_the_semiconductors_upper_and_lower_faces_from_the_field_in_its_middle_eV": [0.25, 0.61], "k_mesh": [4, 4, 1], "largest_force_eV_per_angstrom": 0.106, "relaxation_settled": true, "thickest_mixed_layer_angstrom": 1.6, "contact_atoms": 70, "contact_atoms_over_3.6_angstrom_from_the_semiconductors": 50, "structure_from_the_learned_potential": {"lattice_angstrom": [[-7.693, 0.0, 0.0], [1.923, -9.993, 0.0], [2.881, 2.813, 43.379]], "species": ["Ta", "Ta", "Ta", "Ta", "Ta", "Ta", "Ta", "Ta", "Ta", "Sb", "Sb", "Sb", "Si", "Si", "Si", "Si", "Si", "Si", "Si", "Si", "Si", "Si", "Si", "Si", "Si", "Si", "Si", "Si", "Si", "Si", "Si", "Si", "Si", "Si", "Si", "Si", "Si", "Si", "Si", "Si", "Si", "Si", "Si", "Si", "Si", "Si", "Si", "Si", "Si", "Si", "Si", "Si", "Si", "Si", "Si", "Si", "Si", "Si", "Si", "Si", "Si", "Si", "Si", "Si", "Si", "Si", "Si", "Si", "Si", "Si", "Si", "Si", "Si", "Si", "Si", "Si", "Si", "Si", "Si", "Si", "Si", "Si", "Si", "Si", "Si", "Si", "Si", "Si", "Si", "Si", "Si", "Si", "Si", "Si", "Si", "Si", "Si", "Si", "Si", "Si", "Si", "Si", "Ta", "Si", "Si", "Si", "Si", "Si", "Si", "Sb", "Sb", "Sb", "Ta", "Ta", "Ta", "Ta", "Ta", "Ta", "Ta", "Ta", "Ta", "Sb", "Sb", "Sb", "Ta", "Ta", "Ta", "Sb", "Sb", "Sb", "Sb", "Sb", "Sb", "Ta", "Ta", "Ta", "Sb", "Sb", "Sb", "Ta", "Ta", "Ta", "Ta", "Ta", "Ta", "Ta", "Ta", "Ta", "Sb", "Sb", "Sb", "Ta", "Ta", "Ta", "Sb", "Sb", "Sb", "Sb", "Sb", "Sb", "Ta", "Ta", "Ta", "Sb", "Sb", "Sb"], "cartesian_positions_angstrom": [[-3.819, -6.235, -13.218], [-4.42, -2.927, -13.218], [-3.101, -9.56, -13.067], [-1.711, -4.045, -12.819], [-2.352, -0.787, -12.657], [-1.133, -7.357, -12.655], [1.592, -8.534, -12.283], [0.397, -1.899, -12.256], [1.024, -5.253, -12.314], [-4.108, -4.592, -10.964], [-3.702, -7.752, -10.92], [-4.834, -1.374, -10.925], [-1.012, -5.29, -10.705], [-0.979, -9.162, -10.722], [-1.518, -2.616, -10.626], [0.519, -7.103, -10.472], [-0.556, -0.292, -10.46], [-6.88, -3.612, -10.365], [-1.891, -5.518, -7.583], [-3.806, -6.692, -8.348], [-1.865, -9.886, -8.402], [-1.935, -3.229, -8.325], [-5.865, -3.345, -8.226], [0.084, -6.702, -8.196], [-0.043, -0.038, -8.176], [-3.888, -2.152, -7.542], [-3.825, -8.888, -7.505], [-5.704, -5.558, -7.461], [-0.039, -2.23, -7.387], [0.002, -8.89, -7.39], [0.0, -2.221, -5.104], [0.0, -8.883, -5.104], [-3.846, -2.221, -5.104], [-3.846, -8.883, -5.104], [-5.77, -5.552, -5.104], [-1.923, -5.552, -5.104], [-5.77, -1.11, -4.318], [-5.77, -7.773, -4.318], [-1.923, -1.11, -4.318], [-1.923, -7.773, -4.318], [-3.846, -4.442, -4.318], [0.0, -4.442, -4.318], [-5.77, -1.11, -1.963], [-5.77, -7.773, -1.963], [-1.923, -1.11, -1.963], [-1.923, -7.773, -1.963], [-3.846, -4.442, -1.963], [0.0, -4.442, -1.963], [-3.846, 0.0, -1.178], [-3.846, -6.662, -1.178], [0.0, 0.0, -1.178], [0.0, -6.662, -1.178], [-1.923, -3.331, -1.178], [-5.77, -3.331, -1.178], [-3.846, 0.0, 1.178], [-3.846, -6.662, 1.178], [0.0, 0.0, 1.178], [0.0, -6.662, 1.178], [-1.923, -3.331, 1.178], [-5.77, -3.331, 1.178], [0.0, -8.883, 1.963], [-1.923, -5.552, 1.963], [-3.846, -8.883, 1.963], [-5.77, -5.552, 1.963], [0.0, -2.221, 1.963], [-3.846, -2.221, 1.963], [0.0, -8.883, 4.318], [-1.923, -5.552, 4.318], [-3.846, -8.883, 4.318], [-5.77, -5.552, 4.318], [0.0, -2.221, 4.318], [-3.846, -2.221, 4.318], [-5.77, -7.773, 5.104], [0.0, -4.442, 5.104], [-1.923, -7.773, 5.104], [-3.846, -4.442, 5.104], [-5.77, -1.11, 5.104], [-1.923, -1.11, 5.104], [-0.016, -4.441, 7.446], [-5.734, -7.765, 7.456], [-1.935, -1.095, 7.461], [-1.931, -7.775, 7.468], [-5.761, -1.131, 7.469], [-3.891, -4.457, 7.475], [-1.959, -3.33, 8.178], [0.016, -6.669, 8.178], [-7.675, 0.002, 8.201], [-3.859, 0.001, 8.274], [-5.811, -3.342, 8.299], [-3.826, -6.663, 8.331], [0.045, -6.676, 10.496], [-2.022, -3.403, 10.512], [-5.714, -9.897, 10.539], [-3.83, -0.05, 10.649], [-5.902, -3.376, 10.683], [-3.773, -6.601, 10.741], [-0.303, -2.105, 11.319], [0.042, -8.834, 11.382], [-1.748, -5.518, 11.45], [-3.872, -2.341, 11.458], [-5.8, -5.63, 11.51], [-3.766, -8.813, 11.55], [-5.902, -1.21, 12.41], [-0.749, -5.081, 13.59], [0.474, -8.397, 13.668], [-0.648, -1.674, 13.694], [-6.138, -6.086, 13.841], [-6.504, -3.273, 13.972], [-5.148, -9.568, 14.018], [-3.486, -4.041, 14.218], [-2.838, -7.423, 14.224], [-4.012, -0.704, 14.363], [-0.319, -6.777, 15.504], [-0.927, -3.453, 15.552], [-1.537, -0.128, 15.563], [-5.243, -7.876, 15.934], [-6.513, -1.285, 15.931], [-5.857, -4.619, 16.035], [-3.151, -5.742, 16.466], [-3.751, -2.44, 16.501], [-2.521, -9.017, 16.517], [-1.403, -1.804, 17.834], [-0.755, -5.134, 17.795], [-0.124, -8.456, 17.798], [-6.651, -3.01, 18.29], [-6.021, -6.361, 18.303], [-5.37, -9.683, 18.246], [-4.128, -4.233, 18.576], [-3.496, -7.539, 18.585], [-4.766, -0.886, 18.557], [-0.224, -3.289, 20.77], [0.406, -6.618, 20.773], [1.068, -9.945, 20.757], [-5.38, -4.49, 21.042], [-4.741, -7.81, 21.048], [-6.018, -1.156, 21.031], [-2.934, -5.71, 21.544], [-2.296, -9.041, 21.544], [-3.575, -2.381, 21.544], [-0.532, -5.086, 22.867], [0.113, -8.419, 22.861], [-1.166, -1.749, 22.863], [-5.563, -6.252, 23.339], [-4.916, -9.579, 23.329], [-6.199, -2.922, 23.327], [-3.532, -4.097, 23.789], [-2.89, -7.416, 23.791], [-4.168, -0.759, 23.783], [-1.123, -3.471, 25.112], [-0.48, -6.8, 25.116], [-1.763, -0.133, 25.11], [-6.372, -4.688, 25.634], [-5.731, -8.022, 25.643], [-7.006, -1.355, 25.609], [-3.842, -5.897, 25.892], [-3.182, -9.22, 25.872], [-4.466, -2.558, 25.871], [0.087, -4.975, 28.129], [0.704, -8.261, 28.132], [-0.567, -1.621, 28.065], [-5.065, -6.159, 28.411], [-4.438, -9.46, 28.341], [-5.726, -2.836, 28.331], [-2.604, -7.371, 28.882], [-3.935, -0.719, 28.845], [-3.273, -4.054, 28.802]]}, "structure_relaxed_in_r2scan": {"lattice_angstrom": [[-7.693, 0.0, 0.0], [1.923, -9.993, 0.0], [2.923, 2.829, 43.41]], "species": ["Ta", "Ta", "Ta", "Ta", "Ta", "Ta", "Ta", "Ta", "Ta", "Sb", "Sb", "Sb", "Si", "Si", "Si", "Si", "Si", "Si", "Si", "Si", "Si", "Si", "Si", "Si", "Si", "Si", "Si", "Si", "Si", "Si", "Si", "Si", "Si", "Si", "Si", "Si", "Si", "Si", "Si", "Si", "Si", "Si", "Si", "Si", "Si", "Si", "Si", "Si", "Si", "Si", "Si", "Si", "Si", "Si", "Si", "Si", "Si", "Si", "Si", "Si", "Si", "Si", "Si", "Si", "Si", "Si", "Si", "Si", "Si", "Si", "Si", "Si", "Si", "Si", "Si", "Si", "Si", "Si", "Si", "Si", "Si", "Si", "Si", "Si", "Si", "Si", "Si", "Si", "Si", "Si", "Si", "Si", "Si", "Si", "Si", "Si", "Si", "Si", "Si", "Si", "Si", "Si", "Ta", "Si", "Si", "Si", "Si", "Si", "Si", "Sb", "Sb", "Sb", "Ta", "Ta", "Ta", "Ta", "Ta", "Ta", "Ta", "Ta", "Ta", "Sb", "Sb", "Sb", "Ta", "Ta", "Ta", "Sb", "Sb", "Sb", "Sb", "Sb", "Sb", "Ta", "Ta", "Ta", "Sb", "Sb", "Sb", "Ta", "Ta", "Ta", "Ta", "Ta", "Ta", "Ta", "Ta", "Ta", "Sb", "Sb", "Sb", "Ta", "Ta", "Ta", "Sb", "Sb", "Sb", "Sb", "Sb", "Sb", "Ta", "Ta", "Ta", "Sb", "Sb", "Sb"], "cartesian_positions_angstrom": [[-3.818, -6.246, -13.238], [-4.455, -2.917, -13.233], [-3.126, -9.563, -13.043], [-1.735, -4.077, -12.831], [-2.368, -0.827, -12.643], [-1.13, -7.376, -12.639], [1.635, -8.521, -12.324], [0.356, -1.912, -12.267], [1.043, -5.265, -12.359], [-4.114, -4.582, -11.006], [-3.685, -7.717, -10.896], [-4.864, -1.401, -10.904], [-0.996, -5.324, -10.705], [-1.023, -9.197, -10.708], [-1.526, -2.692, -10.598], [0.556, -7.132, -10.501], [-0.605, -0.27, -10.479], [-6.916, -3.654, -10.375], [-1.873, -5.512, -7.583], [-3.79, -6.697, -8.316], [-1.843, -9.884, -8.394], [-1.948, -3.223, -8.309], [-5.848, -3.325, -8.254], [0.095, -6.68, -8.232], [-0.051, -0.028, -8.196], [-3.883, -2.132, -7.526], [-3.821, -8.897, -7.508], [-5.703, -5.541, -7.47], [-0.04, -2.22, -7.392], [0.006, -8.865, -7.386], [0.0, -2.221, -5.104], [0.0, -8.883, -5.104], [-3.846, -2.221, -5.104], [-3.846, -8.883, -5.104], [-5.77, -5.552, -5.104], [-1.923, -5.552, -5.104], [-5.77, -1.11, -4.318], [-5.77, -7.773, -4.318], [-1.923, -1.11, -4.318], [-1.923, -7.773, -4.318], [-3.846, -4.442, -4.318], [0.0, -4.442, -4.318], [-5.77, -1.11, -1.963], [-5.77, -7.773, -1.963], [-1.923, -1.11, -1.963], [-1.923, -7.773, -1.963], [-3.846, -4.442, -1.963], [0.0, -4.442, -1.963], [-3.846, 0.0, -1.178], [-3.846, -6.662, -1.178], [0.0, 0.0, -1.178], [0.0, -6.662, -1.178], [-1.923, -3.331, -1.178], [-5.77, -3.331, -1.178], [-3.846, 0.0, 1.178], [-3.846, -6.662, 1.178], [0.0, 0.0, 1.178], [0.0, -6.662, 1.178], [-1.923, -3.331, 1.178], [-5.77, -3.331, 1.178], [0.0, -8.883, 1.963], [-1.923, -5.552, 1.963], [-3.846, -8.883, 1.963], [-5.77, -5.552, 1.963], [0.0, -2.221, 1.963], [-3.846, -2.221, 1.963], [0.0, -8.883, 4.318], [-1.923, -5.552, 4.318], [-3.846, -8.883, 4.318], [-5.77, -5.552, 4.318], [0.0, -2.221, 4.318], [-3.846, -2.221, 4.318], [-5.77, -7.773, 5.104], [0.0, -4.442, 5.104], [-1.923, -7.773, 5.104], [-3.846, -4.442, 5.104], [-5.77, -1.11, 5.104], [-1.923, -1.11, 5.104], [-0.016, -4.439, 7.448], [-5.737, -7.764, 7.457], [-1.939, -1.091, 7.466], [-1.93, -7.78, 7.463], [-5.763, -1.127, 7.466], [-3.892, -4.454, 7.474], [-1.962, -3.327, 8.187], [0.01, -6.668, 8.181], [-7.677, -0.0, 8.213], [-3.866, 0.002, 8.294], [-5.814, -3.334, 8.299], [-3.821, -6.664, 8.312], [0.049, -6.672, 10.5], [-2.04, -3.426, 10.528], [-5.728, -9.925, 10.549], [-3.841, -0.021, 10.668], [-5.894, -3.394, 10.679], [-3.764, -6.622, 10.71], [-0.273, -2.167, 11.296], [0.05, -8.834, 11.396], [-1.761, -5.539, 11.486], [-3.881, -2.328, 11.44], [-5.765, -5.641, 11.487], [-3.772, -8.8, 11.582], [-5.916, -1.209, 12.394], [-0.652, -5.038, 13.584], [0.496, -8.394, 13.671], [-0.635, -1.668, 13.702], [-6.093, -5.999, 13.804], [-6.51, -3.304, 13.942], [-5.132, -9.55, 14.007], [-3.486, -4.079, 14.268], [-2.829, -7.404, 14.218], [-4.001, -0.696, 14.339], [-0.294, -6.751, 15.494], [-0.958, -3.459, 15.563], [-1.564, -0.129, 15.557], [-5.264, -7.847, 15.909], [-6.515, -1.292, 15.894], [-5.864, -4.595, 16.037], [-3.163, -5.76, 16.488], [-3.77, -2.424, 16.501], [-2.547, -9.03, 16.516], [-1.425, -1.804, 17.815], [-0.77, -5.142, 17.803], [-0.159, -8.452, 17.778], [-6.674, -3.015, 18.265], [-6.031, -6.368, 18.262], [-5.406, -9.68, 18.188], [-4.152, -4.227, 18.582], [-3.516, -7.552, 18.595], [-4.806, -0.886, 18.559], [-0.22, -3.288, 20.761], [0.42, -6.618, 20.765], [1.072, -9.942, 20.737], [-5.388, -4.49, 21.061], [-4.747, -7.809, 21.076], [-6.029, -1.156, 21.067], [-2.941, -5.705, 21.561], [-2.302, -9.041, 21.554], [-3.583, -2.378, 21.559], [-0.53, -5.093, 22.879], [0.113, -8.43, 22.868], [-1.163, -1.752, 22.869], [-5.562, -6.256, 23.344], [-4.911, -9.581, 23.337], [-6.194, -2.926, 23.337], [-3.529, -4.09, 23.793], [-2.89, -7.408, 23.788], [-4.163, -0.75, 23.786], [-1.107, -3.467, 25.11], [-0.471, -6.801, 25.108], [-1.749, -0.13, 25.107], [-6.358, -4.691, 25.618], [-5.722, -8.022, 25.627], [-6.994, -1.355, 25.61], [-3.838, -5.897, 25.915], [-3.189, -9.216, 25.891], [-4.466, -2.554, 25.891], [0.13, -4.981, 28.148], [0.745, -8.243, 28.15], [-0.543, -1.609, 28.082], [-5.022, -6.158, 28.466], [-4.424, -9.446, 28.391], [-5.707, -2.842, 28.369], [-2.565, -7.368, 28.888], [-3.928, -0.707, 28.854], [-3.236, -4.035, 28.796]]}}], "notes_on_the_results": {"notes": ["in 1 of its 3 cells the two crystals have mixed, so the interface isn't abrupt: the barrier there is that of the mixed layer found, and not of the contact's own crystal and face, and the interface energy includes the heat of that reaction, as far as this thin cell and short search let it go", "the search could add or remove atoms at the chemical potentials given, as if from a reservoir, and the interface energy includes what that gained; had the two crystals been their only source, with pure elements left over, the same cells would give 0.98 J/m², or less if those elements reacted in turn"]}, "run_times": ["structure search with the learned potential PET-MAD, 4 runs (125 to 222 atoms): 463 to 704 s each on 16 vCPUs (AMD EPYC, Intel Xeon).", "r²SCAN relaxation in our DFT code, 3 runs (158 to 222 atoms): 235 to 801 s each on 16 vCPUs (Intel Xeon).", "r²SCAN single point in our DFT code (222 atoms): 766 s on 60 vCPUs (Intel Xeon).", "r²SCAN single point in our DFT code, 2 runs (158 to 166 atoms): 187 to 476 s each on 16 vCPUs (AMD EPYC, Intel Xeon)."]}